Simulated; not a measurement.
{"formula": "YCu", "space_group": "Pm-3m", "property": "an error bar on a formation energy", "method": {"name": "BEEF-vdW's ensemble, starting from the crystal as relaxed in r²SCAN", "program": "VASP 6.6.1", "settings": {"compare": "elements"}, "run_in": "BEEF-vdW", "as_run": ["Energies in BEEF-vdW, by VASP. Each spread is one standard deviation over its ensemble of functionals, with the structures and densities held.", "The crystal was relaxed again in BEEF-vdW, without spin, as its ground state had no moments, and its volume grew by 2.9%."], "by_quantity": ["formation energy: BEEF-vdW, with its ensemble's spread"], "in_general": "The crystal, its elements and competing phases are relaxed in BEEF-vdW, which has an ensemble of variants (Wellendorff et al., 2012). All variants are GGAs with the same dispersion, so their spread misses shared errors. Of our 124 nonmagnetic compounds, 65% had a measured enthalpy within one spread. BEEF-vdW's formation enthalpies averaged 0.18 eV per atom too shallow for insulators, 0.12 for carbides, nitrides and borides, and about right for intermetallics. VASP gives the energies, their parts, forces and stresses, and ASE makes the ensemble's members from the parts. Our own scripts step the structures to their minima, take differences between phases, and work out the members' spread and shares."}, "notes": ["Energies in BEEF-vdW, by VASP. Each spread is one standard deviation over its ensemble of functionals, with the structures and densities held.", "It wasn't set against any competing phase."], "structure": {"cell": {"a": 3.463}, "sites": [["Y", "1a", 0, 0, 0], ["Cu", "1b", 0.5, 0.5, 0.5]], "relaxed_in": "r²SCAN", "starting_structure": "a calculated one from the Materials Project"}, "values": {"formation_energy_in_BEEF-vdW_in_eV_per_atom": -0.283, "spread_of_the_formation_energy_over_BEEF-vdW's_ensemble_in_eV_per_atom": 0.08}, "notes_on_the_results": {"notes": ["The crystal was relaxed again in BEEF-vdW, without spin, as its ground state had no moments, and its volume grew by 2.9%.", "Formation energy: −0.283 eV per atom, with a spread of 0.080, from hcp Y (space group P6_3/mmc) and fcc Cu (space group Fm-3m)."], "on_the_method": {"uncertainty_of_the_calculation": {"formation energy": "0.08 eV per atom"}}}, "run_times": {"this_calculation": ["VASP, BEEF-vdW single point (2 atoms, 108 k-points, light settings): 11 s on 16 vCPUs (AMD EPYC).", "The learned potential PET-OMat, finite-difference Hessian to precondition DFT's relaxation, 2 runs (2 atoms): 8 to 10 s each on 4 vCPUs (AMD EPYC).", "VASP, BEEF-vdW relaxation, 2 runs (2 atoms, 3 steps): 55 s (1,024 k-points) and 65 s (2,916 k-points) on 16 vCPUs (AMD EPYC).", "VASP, BEEF-vdW single point with its error ensemble, 3 runs: from 12 s (1 atom, 20×20×20 k-mesh) to 35 s (2 atoms, 2,250 k-points) on 16 vCPUs, summing to 72 s.", "Together these used 55 vCPU-minutes."]}}